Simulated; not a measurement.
{"formula": "HfTaVO6", "space_group": "P4_2nm", "property": "lattice thermal conductivity", "of": {"temperature_K": 300}, "method": {"name": "the phonons' Boltzmann equation with three-phonon, four-phonon and isotope scattering but none by spins, and wave-like tunnelling between branches, on forces from r²SCAN+U", "program": "The DFT code, phono3py 4.13 and FourPhonon 1.3, with our own scripts for the force constants", "known_error": "In our test of r²SCAN near 300 K on 44 crystals that are bonded in three dimensions, it lay typically 13% above single crystals' measured values and 50% above polycrystals', and one in ten was off by a factor of 2. None of those was a metal or a magnet, or held hydrogen."}, "notes": ["Ta and V are ordered here on sites with like surroundings, over which a real sample may mix them at random. The conductivity is the ordered model's. Scattering by disorder is left out, so the disordered alloy's may be several times lower, above all where it mixes unlike masses.", "The conductivity is a mean over directions, for the perfect lattice as it is at 0 K, whether or not that survives to this temperature.", "The force constants were fitted to the forces in 40 randomly displaced supercells, with Born charges found by perturbation theory with PBEsol+U, on the crystal as relaxed in that, with a U of 2.4 eV on V.", "The strongest bonds set the cubic forces' share, which says little of a loosely held atom.", "The carriers' medians are weighted by the heat that each mode carries, and that of the free path needn't be the product of the other two. These medians follow whichever modes still carry the heat, so more scattering can raise them.", "Branches are counted from the lowest at each wavevector.", "The phonons' mesh has 405 wavevectors, and a listed mode's share of the heat is that of all its equivalent wavevectors together. The modes nearest Γ also stand for the longer waves that the mesh misses, so their shares, and those of the lowest frequencies, depend on the mesh.", "Tunnelling between branches is in the conductivity, and is left out of the shares of the heat and of the medians.", "The heat capacity and the diffusivity too are the vibrations' alone.", "Wavevectors q are in the reciprocal axes of the conventional cell.", "The values leave out spin–orbit coupling.", "The remaining notes are on the crystal's structure and ground state.", "In our tests on oxides, the gap in r²SCAN with a U missed measured ones by 0.5 eV on average, and was about as often too wide as too narrow.", "r²SCAN+U can choose the wrong magnetic order, or give one to a crystal that really has none."], "values": {"conductivity_W_per_m_K": 8.9, "conductivity_by_axis_W_per_m_K": {"a": 9.4, "b": 9.4, "c": 8.1}, "isotopically_pure_conductivity_W_per_m_K": 9.0, "conductivity_in_100_nm_grains_W_per_m_K": 5.6, "conductivity_by_axis_within_one_100_nm_grain_W_per_m_K": {"a": 6.1, "b": 6.1, "c": 4.6}, "frequency_below_which_heat_is_carried_in_100_nm_grains_cm-1": {"50%": 86, "90%": 243}, "percent_of_heat_by_the_lowest_three_branches_in_100_nm_grains": 45, "lattice_thermal_diffusivity_mm2_per_s": 3.3, "isochoric_heat_capacity_MJ_per_m3_K": 2.72, "heat_carriers": {"median_free_path_nm": 48, "median_speed_km_per_s": 3.0, "median_lifetime_ps": 12, "percent_of_heat_capacity_that_carries_half_the_heat": 0.76}, "frequency_below_which_heat_is_carried_cm-1": {"50%": 69, "90%": 192}, "percent_of_heat_by_frequency_cm-1": {"0 to 50": 32, "50 to 100": 43, "100 to 150": 11, "150 to 200": 5, "200 to 250": 4, "250 to 300": 2, "over 300": 4}, "percent_of_heat_by_branch": {"1": 24, "2": 17, "3": 18, "4": 7, "5": 13, "6": 3, "7 to 54": 18}, "modes_that_carry_the_most_heat": [{"branch": 1, "at": "q = (1/9, 0, 0)", "equivalent_wavevectors": 4, "frequency_cm-1": 27, "speed_km_per_s": 3.3, "lifetime_ps": 110, "percent_of_heat": 5.4}, {"branch": 3, "at": "q = (0, 0, 1/5)", "equivalent_wavevectors": 2, "frequency_cm-1": 52, "speed_km_per_s": 7.1, "lifetime_ps": 49, "percent_of_heat": 4.9}, {"branch": 5, "at": "q = (1/9, 0, 1/5)", "equivalent_wavevectors": 8, "frequency_cm-1": 69, "speed_km_per_s": 6.1, "lifetime_ps": 17, "percent_of_heat": 4.5}, {"branch": 3, "at": "q = (1/9, 0, 0)", "equivalent_wavevectors": 4, "frequency_cm-1": 47, "speed_km_per_s": 5.8, "lifetime_ps": 30, "percent_of_heat": 4.5}, {"branch": 1, "at": "q = (1/9, 0, 1/5)", "equivalent_wavevectors": 8, "frequency_cm-1": 36, "speed_km_per_s": 3.2, "lifetime_ps": 56, "percent_of_heat": 4.1}, {"branch": 2, "at": "q = (1/9, 0, 1/5)", "equivalent_wavevectors": 8, "frequency_cm-1": 45, "speed_km_per_s": 4.2, "lifetime_ps": 20, "percent_of_heat": 2.7}, {"branch": 2, "at": "q = (1/9, 0, 0)", "equivalent_wavevectors": 4, "frequency_cm-1": 40, "speed_km_per_s": 5.0, "lifetime_ps": 23, "percent_of_heat": 2.5}, {"branch": 1, "at": "q = (1/9, 1/9, 0)", "equivalent_wavevectors": 4, "frequency_cm-1": 26, "speed_km_per_s": 2.2, "lifetime_ps": 130, "percent_of_heat": 2.2}], "heat_capacity_weighted_anharmonic_linewidth_percent_of_frequency": 2.0, "cubic_forces_at_classical_thermal_displacements_percent_of_harmonic": 14, "four_phonon_percent_of_heat_carrying_phonons_scattering": 5, "tunnelling_percent_of_conductivity": 6}, "structure": {"cell": {"a": 4.733, "c": 9.319}, "sites": [["Hf", "2a", 0, 0, 0], ["Ta", "2a", 0, 0, 0.3367], ["V", "2a", 0, 0, 0.6696], ["O", "4c", 0.1913, 0.1913, 0.499], ["O", "4c", 0.1979, 0.1979, 0.1763], ["O", "4c", 0.2028, 0.2028, 0.8332]], "relaxed_in": "r²SCAN+U (U = 1 eV on V)", "starting_structure": "a calculated one from the Alexandria database"}, "ground_state": {"method": "r²SCAN+U", "program": "dft", "energy_above_hull_meV_per_atom": 25, "magnetic_order": "antiferromagnetic"}, "notes_on_the_results": {"notes": ["The forces are those of the antiferromagnetic state that was calculated, at 0 K. Its spins or orbitals then have less symmetry than the crystal, so the fit averages the force constants over their domains, and misses the harmonic forces by 1.4%. Heat that the spins carry is left out, and so is their scattering of phonons. That scattering would lower the lattice's part, above all where the spins are disordered. In our test at 300 K, MnF₂, MnO and MnTe, and NiO and Fe₂O₃ with a U, came out at 0.7 to 1.4 times their measured conductivities, but Cr₂O₃ at 3.4 times.", "The conductivity would be 5% higher without four-phonon scattering, and 1% higher in the relaxation-time approximation.", "Our own correction for the longest sound waves, which phono3py's mesh samples poorly, gives 15% of the conductivity.", "The grains' walls are taken to scatter every phonon. The conductivity in grains includes 0.51 W/(m K) of tunnelling, which was calculated again with the walls' scattering added to the modes' widths. The values by axis within one grain include tunnelling.", "Tunnelling isn't calculated again for the mean values without four-phonon scattering and with one isotope of each element, but is held at 0.50 W/(m K).", "By the fitted force constants, the lowest optical mode at Γ is 61 cm⁻¹, moving the atoms mostly perpendicular to c, with 54% of its kinetic energy on Hf and 43% on Ta; and the lowest mode of the waves that double the cell, at Z, is 47 cm⁻¹, moving the atoms mostly perpendicular to c, with 51% of its kinetic energy on Ta, 31% on Hf and 11% on O. A mode can be low because its atoms are heavy, so these shares needn't show which atom is held most loosely. But a separate calculation by frozen waves gave 29 cm⁻¹ for the lowest mode of the waves that double the cell. So at least one of the two calculations is off there, and the conductivity may be too.", "A separate calculation of its harmonic spectrum, by frozen waves, found no imaginary mode at its own wavevectors."]}, "run_times": {"this_property": ["Drawing of randomly displaced supercells: 2 s on 4 vCPUs (AMD EPYC).", "r²SCAN+U single point, 44 runs (spin-polarised): from 1.9 min (108 atoms, 2×2×2 k-mesh) to 13 min (180 atoms, 9 k-points) on 16 vCPUs (AMD EPYC), summing to 3.0 h.", "PBEsol+U single point, 2 runs (36 atoms, 24 k-points, spin-polarised): 40 to 53 s each on 4 vCPUs (AMD EPYC).", "PBEsol+U single point (36 atoms, 90 k-points, spin-polarised): 50 s on 16 vCPUs (AMD EPYC).", "PBEsol+U search for the lowest filling of the orbitals (36 atoms, 12 k-points, spin-polarised, light settings): 2.2 min on 16 vCPUs (AMD EPYC).", "PBEsol+U relaxation (36 atoms, 24 k-points, spin-polarised, 6 steps): 38 s on 16 vCPUs (AMD EPYC).", "PBEsol+U single point with band energies, 2 runs (36 atoms, 90 k-points, spin-polarised): 47 s (bands at 5 k-points) and 2.1 min (bands at 67 k-points) on 16 vCPUs (AMD EPYC).", "PBEsol+U DFPT permittivity and Born charges with their ground state (36 atoms, 60 k-points, further k-points of its own for the field's response, spin-polarised): 12 min on 16 vCPUs (AMD EPYC).", "phono3py and FourPhonon, phonon Boltzmann transport with three-phonon scattering and randomly sampled four-phonon processes, after a fit of force constants to given forces (18 atoms, 405 three-phonon q-points): 2.8 min on 16 vCPUs (AMD EPYC).", "Together these used 53 vCPU-hours."]}}